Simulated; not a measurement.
{"formula": "Y2SiS5", "space_group": "P2_1/c", "property": "band gap under pressure", "method": {"name": "r²SCAN, from cells of slightly less and more volume with the shape and atoms relaxed, at 0 K", "program": "dft", "known_error": "In our tests of r²SCAN on nine mostly stiff crystals without moments, the gap's dE/d ln V was on average 1.0 eV from the measured one and its dE/dP 7 meV per GPa, though a soft crystal's error per GPa can be many times that."}, "notes": ["The remaining notes are on the crystal's structure and ground state.", "The gap in r²SCAN is typically 20 to 30% too narrow, by our tests."], "caution": "Some of these results are doubtful; see the notes after them.", "structure": {"cell": {"a": 7.377, "b": 12.224, "c": 7.635, "beta": 101.42}, "sites": [["Y", "4e", 0.1607, 0.1663, 0.1316], ["Y", "4e", 0.238, 0.5922, 0.042], ["Si", "4e", 0.3346, 0.6158, 0.594], ["S", "4e", 0.1317, 0.7061, 0.6985], ["S", "4e", 0.1342, 0.1204, 0.499], ["S", "4e", 0.1686, 0.5288, 0.3805], ["S", "4e", 0.4197, 0.008, 0.2831], ["S", "4e", 0.4652, 0.2292, 0.9498]], "relaxed_in": "r²SCAN", "starting_structure": "a guess, made by putting other elements into another crystal's structure, and relaxing or resizing it with learned potentials"}, "values": {"gap_slope_with_pressure_meV_per_GPa": -29.5, "gap_slope_with_log_volume_eV": 2.03, "least_direct_gap_slope_with_log_volume_eV": null, "hydrostatic_bulk_modulus_GPa": 68.8}, "ground_state": {"method": "r²SCAN", "program": "dft", "energy_above_hull_meV_per_atom": 34, "band_gap_eV": 2.77, "magnetic_order": "none"}, "notes_on_the_results": {"notes": ["With 2% less and more volume (steps of 0.02 in ln V), and the shape and atoms relaxed, the pressure changes by +1.44 and −1.31 GPa, which is a bulk modulus of 68.8 GPa. Each 1% of volume changes a by 0.38%, b by 0.24% and c by 0.37%, and the angles too.", "The r²SCAN gap changes by −42 meV when squeezed and by +39 meV when stretched, so dE/d ln V is 2.03 eV and dE/dP is −29.5 meV per GPa.", "The least direct gap changes by −27 meV when squeezed and by +9 meV when stretched. Those make no single slope. The squeezed side alone gives a dE/d ln V of 1.34 eV and the stretched side 0.44, and neither counts as a result."]}, "run_times": {"this_property": ["r²SCAN relaxation in a fixed cell, 9 runs (32 atoms, 60 k-points): from 38 s (3 steps) to 80 s (5 steps) on 16 vCPUs (Intel Xeon), summing to 8.4 min.", "r²SCAN single point with band energies, 3 runs (32 atoms, bands at 41 k-points): from 14 s (12 k-points) to 22 s (20 k-points) on 16 vCPUs, summing to 58 s.", "Together these used 2.5 vCPU-hours."]}}